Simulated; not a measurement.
{"formula": "SrAg4Au", "space_group": "F-43m", "property": "relaxed structure and formation energy", "method": {"name": "r²SCAN", "program": "dft", "known_error": "On alloys and other crystals with few anions or none in our tests, it missed measured formation enthalpies by 0.05 eV per atom and volumes by 1.5% on average. Its competing phases and elements may have used any of our builds. Put on one zero, their energies agreed within 0.13 meV per atom in nine of ten, but about one magnetic run in fifty ended in another state."}, "notes": ["A learned potential took the relaxation's first steps, and DFT finished it. No distortion of lower symmetry was looked for, except any that an order of spins or orbitals brings, so the crystal may be unstable against one.", "The values with spin–orbit coupling rest on a further run, with no atom moved. All the others leave it out.", "The hull is built from a list of measured and predicted phases of these elements, in the same method. Most of those were relaxed by a learned potential and then loosely by DFT, which in a few left the potential's cell as it was.", "In our tests the cohesive energies of 22 transition metals missed by 0.4 eV per atom on average, and a compound carries its elements' errors in proportion.", "The states at the Fermi level are averaged over about 0.1 eV.", "The formation energy is relative to fcc Sr (ferromagnetic in r²SCAN, unlike the real metal; the moments lower that metal by about 8 meV per Sr atom), fcc Ag and fcc Au.", "Our list of phases has no other structure of this formula, so none was compared."], "values": {"formation_energy_eV_per_atom": -0.216, "energy_above_hull_meV_per_atom": 73, "cohesive_energy_eV_per_atom": 3.0, "band_gap_eV": 0.0, "states_at_fermi_level_per_eV_per_atom": 0.38, "unenhanced_sommerfeld_coefficient_mJ_per_K2_per_mol_of_atoms": 0.9, "density_g_per_cm3": 9.61, "volume_Å3_per_atom": 20.62, "magnetic_order": "none", "formation_energy_with_spin_orbit_eV_per_atom": -0.209, "band_gap_with_spin_orbit_eV": 0.0, "states_at_fermi_level_with_spin_orbit_per_eV_per_atom": 0.38, "dimensions_of_bonding": 3, "is_polar": false, "nearest_neighbours_Å": {"Ag–Ag": 2.78, "Ag–Au": 3.28, "Sr–Ag": 3.28}, "neighbours": {"Sr": "12 Ag at 3.28 Å and 4 Au at 3.43 Å", "Ag": "6 Ag (3 at 2.78 and 3 at 2.81 Å), 3 Au at 3.28 Å and 3 Sr at 3.28 Å [icosahedron]", "Au": "12 Ag at 3.28 Å and 4 Sr at 3.43 Å"}, "lowest_mixture_of_other_formulas": [{"formula": "SrAg5", "space_group": "P6/mmm", "share_of_atoms": 0.5, "formation_energy_eV_per_atom": -0.181, "structure_is_from": "the Materials Project"}, {"formula": "SrAu2", "space_group": "Imma", "share_of_atoms": 0.25, "formation_energy_eV_per_atom": -0.793, "structure_is_from": "the Materials Project"}, {"formula": "Ag", "share_of_atoms": 0.25}], "energy_above_that_mixture_meV_per_atom": 73}, "structure": {"cell": {"a": 7.91}, "sites": [["Sr", "4a", 0, 0, 0], ["Ag", "16e", 0.6244, 0.6244, 0.6244], ["Au", "4c", 0.25, 0.25, 0.25]], "relaxed_in": "r²SCAN", "before_relaxation": {"source": "a calculated one from the Alexandria database", "space_group": "F-43m", "cell": {"a": 8.005}, "sites": [["Sr", "4a", 0, 0, 0], ["Ag", "16e", 0.6244, 0.6244, 0.6244], ["Au", "4c", 0.25, 0.25, 0.25]]}}, "notes_on_the_results": {"notes": ["No lower state came from starting with parallel spins. The first, coarse run had moments, which died in the relaxation."]}, "run_times": {"relaxation_and_ground_state": ["The learned potential PET-MAD, first guess at the structure, which DFT may not use (6 atoms): 13 s on 4 vCPUs (AMD EPYC).", "r²SCAN single point, 5 runs (6 atoms): from 6 s (7×7×7 k-mesh, light settings) to 9 s (7×7×7 k-mesh, spin-polarised, light settings) on 4 vCPUs, summing to 40 s.", "r²SCAN relaxation, 2 runs (6 atoms, 7×7×7 k-mesh, spin-polarised, 4 steps): 16 to 18 s each on 4 vCPUs (AMD EPYC).", "r²SCAN single point with band energies (6 atoms, 7×7×7 k-mesh, bands at 72 k-points): 18 s on 4 vCPUs (AMD EPYC).", "r²SCAN single point with density of states (6 atoms, 6×6×6 k-mesh, 12×12×12 k-mesh for the density of states): 15 s on 4 vCPUs (AMD EPYC).", "r²SCAN+SOC single point with density of states (6 atoms, 6×6×6 k-mesh, 12×12×12 k-mesh for the density of states): 13 s on 16 vCPUs (AMD EPYC).", "Together these used 11 vCPU-minutes."]}}